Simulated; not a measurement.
{"formula": "La2CuAg", "space_group": "Pmn2_1", "property": "electric field gradients and quadrupole couplings", "method": {"name": "r²SCAN", "program": "dft", "known_error": "In our tests on 74 crystals, 83 quadrupole couplings of various elements lay typically 10% from the measured ones, and within 25% four times in five, though small ones can be far off."}, "notes": ["The gradients are for atoms at rest. Vzz is the tensor's principal value of largest size. A coupling is the size of eQVzz/h, for the isotope's tabulated quadrupole moment Q (Stone, IAEA, INDC(NDS)-0833, 2021). A site's number counts its element's sites in the structure's order."], "caution": "Some of these results are doubtful; see the notes after them.", "structure": {"cell": {"a": 4.804, "b": 7.702, "c": 5.799}, "sites": [["La", "2a", 0, 0.072, 0], ["La", "2a", 0, 0.5699, 0.2668], ["Cu", "2a", 0, 0.2142, 0.5034], ["Ag", "2a", 0, 0.7148, 0.768]], "relaxed_in": "r²SCAN", "starting_structure": "a calculated one from the Open Quantum Materials Database"}, "values": {"sites": {"La1": {"Vzz_1e21_V_per_m2": 9.04, "asymmetry": 0.11, "isotope": "139La", "quadrupole_coupling_size_MHz": 45.0, "highest_NQR_line_MHz": 9.64}, "La2": {"Vzz_1e21_V_per_m2": 8.85, "asymmetry": 0.06, "isotope": "139La", "quadrupole_coupling_size_MHz": 44.1, "highest_NQR_line_MHz": 9.45}, "Cu": {"Vzz_1e21_V_per_m2": -4.7, "asymmetry": 0.29, "Vzz_axis": "along a", "isotope": "63Cu", "quadrupole_coupling_size_MHz": 25.0, "highest_NQR_line_MHz": 12.7}, "Ag": {"Vzz_1e21_V_per_m2": -11.4, "asymmetry": 0.19}}}, "ground_state": {"method": "r²SCAN", "program": "dft", "energy_above_hull_meV_per_atom": 20, "magnetic_order": "none"}, "notes_on_the_results": {"notes": ["By Löwdin's projections, Cu's d orbitals hold 9.71 electrons, and dxy + dx²−y² − (dxz + dyz)/2 − dz² is −0.01, with z along the axis of Vzz. These counts move charge from anions to cations, so they compare only between sites with like neighbours, and to about 0.03 electron. A positive imbalance makes Vzz more positive, but uneven p orbitals, which aren't counted, often outweigh it.", "At La1, La2 and Ag, a coarser mesh of k-points may change the gradient by up to a quarter, or by 0.04 × 10²¹ V/m² where it is small."]}, "run_times": {"this_property": ["r²SCAN single point with electric field gradients, 2 runs (8 atoms): 25 s (864 k-points) and 68 s (1,872 k-points) on 16 vCPUs (AMD EPYC).", "r²SCAN single point (8 atoms, 400 k-points): 59 s on 4 vCPUs (AMD EPYC).", "Together these used 29 vCPU-minutes."]}}